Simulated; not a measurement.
{"formula": "Ni2GaSbO6", "space_group": "R3", "property": "electronic permittivity and Born charges", "method": {"name": "HSE06 perturbation theory, with the ions held, on the structure from r²SCAN+U (U = 2.4 eV on Ni), in its magnetic order", "program": "dft", "known_error": "In our tests of HSE06 on 15 magnetic insulators, beside four in which it gave no value or didn't finish, the electronic permittivity was typically 6% from the measured one, and no crystal's mean error was much over 10%, except in two compounds of Eu, whose values were 20 and 51% too high."}, "notes": ["The indices and the reflectance, at normal incidence, hold well below the gap and above the vibrations, and the polarisability is by Clausius and Mossotti's relation. A single permittivity is a mean over directions, and the single index and the reflectance follow from the mean electronic permittivity. The principal indices are listed lowest first, and the birefringence is their spread.", "Tensors have x along a and y in the plane of a and b, and a Born tensor is that of the atom at its site's listed position, with a row for each direction of the field. An element's sites are numbered in the structure's order.", "The structure's stability wasn't tested in HSE06.", "The values leave out spin–orbit coupling.", "The remaining notes are on the crystal's structure and ground state.", "In our tests on oxides of divalent Mn or Ni, the gap in r²SCAN with a U was mostly too narrow, by up to 1.8 eV.", "r²SCAN+U can choose the wrong magnetic order, or give one to a crystal that really has none."], "values": {"electronic_permittivity": 4.23, "refractive_index": 2.06, "principal_refractive_indices": [2.048, 2.062, 2.062], "birefringence": 0.014, "reflectance_below_the_gap": 0.12, "electronic_polarisability_Å3_per_formula_unit": 12.8, "electronic_permittivity_tensor": [[4.25, 0, 0], [0, 4.25, 0], [0, 0, 4.19]], "born_charges_e": [{"site": "Ni1", "mean": 1.98, "tensor": [[2.09, 0.02, 0], [-0.02, 2.09, 0], [0, 0, 1.76]]}, {"site": "Ni2", "mean": 2.05, "tensor": [[2.01, 0.06, 0], [-0.06, 2.01, 0], [0, 0, 2.13]]}, {"site": "Ga", "mean": 3.59, "tensor": [[3.54, -0.36, 0], [0.36, 3.54, 0], [0, 0, 3.68]]}, {"site": "Sb", "mean": 4.78, "tensor": [[4.77, 0.24, 0], [-0.24, 4.77, 0], [0, 0, 4.8]]}, {"site": "O1", "mean": -2.06, "tensor": [[-2.25, 0.1, -0.2], [0.1, -1.86, 0.41], [-0.18, 0.49, -2.08]]}, {"site": "O2", "mean": -2.07, "tensor": [[-1.88, 0, 0.29], [-0.03, -2.29, -0.38], [0.4, -0.45, -2.04]]}]}, "structure": {"cell": {"a": 5.109, "c": 13.673}, "sites": [["Ni", "3a", 0, 0, 0], ["Ni", "3a", 0, 0, 0.4968], ["Ga", "3a", 0, 0, 0.2068], ["Sb", "3a", 0, 0, 0.7008], ["O", "9b", 0.0399, 0.6829, 0.2695], ["O", "9b", 0.0403, 0.3559, 0.7695]], "relaxed_in": "r²SCAN+U (U = 2.4 eV on Ni)", "starting_structure": "a calculated one from the Alexandria database"}, "ground_state": {"method": "r²SCAN+U", "program": "dft", "energy_above_hull_meV_per_atom": 34, "magnetic_order": "ferrimagnetic"}, "notes_on_the_results": {"notes": ["The remaining notes are on the crystal's structure and ground state.", "Its opposed Ni moments are equal, as in an antiferromagnet, and it counts as ferrimagnetic only because no symmetry relates their sites."]}, "run_times": {"this_property": ["HSE06 single point (10 atoms, 50 k-points, spin-polarised): 24 s on 16 vCPUs (AMD EPYC).", "HSE06 DFPT permittivity and Born charges with their ground state (10 atoms, 50 k-points, further k-points of its own for the field's response, spin-polarised): 1.8 min on 16 vCPUs (AMD EPYC).", "Together these used 34 vCPU-minutes."]}}